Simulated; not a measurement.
{"formula": "CuBO2", "space_group": "I-42d", "property": "point defect", "of": {"defect": "Cu vacancy"}, "method": {"name": "r²SCAN supercell at one k-point, searched from several starting structures in PBEsol, corrected for its size, and set against HSE06's band edges", "program": "VASP 6.6.1, with our DFT code for the band edges and the permittivity, and pydefect 0.10.1 for the correction", "known_error": "This sort of defect wasn't checked systematically, but donors' levels deeper than 0.1 eV were 0.4 eV from measured ones on average, and anion vacancies' 0.6 eV, and localised holes were up to 0.8 eV too deep; formation energies were 0.5 eV off for Schottky and Frenkel pairs, nearly all in halides, and a like calculation of neutral oxygen vacancies was 0.8 eV off."}, "notes": ["Charges from +1 to −1 were calculated, in a supercell of 104 atoms whose images lie 9.7 Å apart. There, at one mean-value k-point, away from Γ, VASP relaxed six defect structures with PBEsol, and then, with r²SCAN, the best at each charge that the defect held. A relaxation stops, often at its first step in the second functional, once it is predicted to gain under 4 meV more in the first or 8 meV in the second, and that gain is counted. One that runs out of steps may have up to 50 meV left. The size correction (after Kumagai and Oba) uses a static permittivity of 9.9 to 11.2 by axis.", "The remaining notes are on the crystal's structure and ground state.", "r²SCAN binds monovalent Cu in oxides too weakly against divalent Cu and the metal, by about 0.1 eV for each Cu atom in our test against measurement. So it makes Cu₂O unstable against CuO and Cu, though the real one is stable.", "r²SCAN puts Cu's and Ag's filled d levels too high, so such a compound's gap is typically 0.8 to 1.5 eV too narrow, and can close."], "caution": "Some of these results are doubtful; see the notes after them.", "values": {"host_band_gap_eV": 2.9, "stable_charges": [0, -1], "further_charges_may_be_stable": true, "transition_levels": [{"charges": "0/-1", "above_valence_band_eV": 1.11, "below_conduction_band_eV": 1.8, "kind": "hole localised at the defect"}], "formation_energy_with_fermi_level_at_valence_band_top_eV": {"0": -1.13, "-1": -0.02}, "formation_energy_with_fermi_level_in_mid_gap_eV": -1.47, "growth_for_these_energies": {"favours_the_defect": "most", "chemical_potentials_from_elements_at_0_K_eV": {"Cu": 0.0}, "in_equilibrium_with": ["the phases into which the crystal would decompose, in its place", "elemental Cu"]}, "unpaired_electrons": {"0": 1, "-1": 0}, "capture_of_a_carrier": {"charge_before": 0, "captures": "electron", "zero_phonon_line_eV": 1.8, "relaxation_energy_eV": 0.71, "mean_phonon_energy_meV": 88, "huang_rhys_factor": 8.1, "classical_barrier_to_nonradiative_capture_eV": 0.42, "emission_peak_if_radiative_eV": 1.09, "emission_width_at_300_K_eV": 0.61}}, "structure": {"cell": {"a": 4.326, "c": 6.856}, "sites": [["Cu", "4a", 0, 0, 0], ["B", "4b", 0, 0, 0.5], ["O", "8d", 0.3694, 0.25, 0.125]], "relaxed_in": "r²SCAN", "starting_structure": "a guess, made by putting other elements into a known structure and scaling its cell"}, "ground_state": {"method": "r²SCAN", "program": "our DFT code", "energy_above_hull_meV_per_atom": 232, "magnetic_order": "none"}, "notes_on_the_results": {"notes": ["Its formation energy is below zero at every Fermi level, so either the crystal takes up this defect in bulk, or a competing phase that would limit it isn't listed.", "Aligned by the mean electrostatic potential, HSE06's valence-band top lies 1.43 eV below r²SCAN's, and its conduction-band bottom 0.35 eV above r²SCAN's, whose gap is 1.12 eV with the supercell's settings. Unless it is said below, a deep level stays put while those edges move, so its depth changes by that edge's shift.", "At the level (0/−1) the hole is localised on a single Cu (one with 4 O neighbours). Its energy is taken from the orbital that it empties, in the distorted cell with that orbital filled, since r²SCAN would spread it out, and moves with the valence-band top from r²SCAN to HSE06. It isn't known whether the defect can turn positive, since no starting structure put a second hole into the first one's distortion.", "At a charge of −1, its 4 nearest O (at first 2.11 Å away) move by under 0.05 Å on average. At a charge of 0 the defect has the localised hole. 84% of its orbital is on one Cu. The Cu's 4 bonds to O, of 2.05 to 2.15 Å, shorten by between 0.07 and 0.12 Å.", "These energies put the crystal 232 meV per atom above its competing phases of other formulas, so it is taken as level with them, which narrows the chemical potentials' range or fixes them.", "At a charge of 0 the defect can capture an electron from the conduction-band bottom, which frees 1.80 eV. The atoms then move, by 2.2 amu^½ Å in mass-weighted distance, and give 0.71 eV to phonons, so the emission peaks at 1.09 eV. Of that relaxation, 0.27 eV is the correction for the cell's size, mostly for the ions' polarisation beyond it. The motion and its forces are only those within the cell. By the forces that set off that motion, the phonons' mean energy is 88 meV, and so the Huang–Rhys factor is 8.1. That makes the band 0.59 eV wide at half its height in the cold, and 0.61 eV at 300 K. The two states' parabolas cross 0.42 eV up, which is the classical barrier to capture without light. Any error in HSE06's gap passes into these energies. Stiff modes rule the phonons' mean energy, so the Huang–Rhys factor is a lower bound. In our tests in GaN, this method's emission peaks were 0.15 to 0.9 eV too low.", "By this method a hole also traps itself in the perfect crystal, by 0.56 eV, so no more than the rest of its depth binds it to the defect.", "O₂ is taken as no richer than at 1000 K and 1 bar, and all else is at 0 K. No growth is in equilibrium with so unstable a crystal. Its own atoms' chemical potentials are on average 0.23 eV higher than those that are used, and one element's may be many times that, which would shift the formation energies, but not the levels.", "HSE06 often makes so wide a gap too narrow, by a few tenths of an eV or, in the widest, by over 2 eV, so levels may lie further from one edge or both than is given, and one just inside the true gap may be missed. The edges' error also passes into the formation energies of charged states, and of those with a shallow or localised carrier."]}, "run_times": {"this_property": ["Our DFT code, r²SCAN single point (8 atoms, 128 k-points): 5 s on 4 vCPUs (AMD EPYC).", "Our DFT code, HSE06 single point with band energies (8 atoms, 245 k-points, bands at 1 k-point): 13 min on 16 vCPUs (AMD EPYC).", "Our DFT code, r²SCAN single point with band energies (8 atoms, 7×7×7 k-mesh, bands at 4 k-points): 8 s on 4 vCPUs (AMD EPYC).", "Our DFT code, r²SCAN DFPT Γ-point phonons, permittivity and Born charges with their ground state (8 atoms, 7×7×7 k-mesh, further k-points of its own for the field's response): 22 s on 16 vCPUs (AMD EPYC).", "pydefect, finite-size charge corrections, 9 runs: 2 to 4 s each on 4 vCPUs, summing to 23 s.", "Its runs, timed or not, include those on the perfect crystal, and any on an element, but not those behind its hull of competing phases."]}}